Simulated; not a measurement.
{"step": "Ni(CH3CH(CH3)NC(CH2)NCH(CH3)CH3)(iPr-amd)* → Ni(iPr-amd)* + CH3CH(CH3)NC(CH2)NCH(CH3)CH3*", "abbreviations": {"iPr-amd": "N,N'-diisopropylacetamidinate, C8H17N2"}, "face": "NiSi₂(111)", "about": "Part of a network of reactions for the thermal atomic layer deposition of NiSi2 on itself. The slab was cut from the crystal at rev-vdW-DF2's lattice (a = 5.437 Å), and is 10.9 Å thick, with its lowest 50% of atoms held and Si outermost. In rev-vdW-DF2 it had the lowest surface energy of 18 endings of 9 low-index faces that aren't polar, each in its smallest cell, at chemical potentials midway between those of the film's equilibria with its two neighbouring solids. In rev-vdW-DF2's tests of this slab with Cl, CO and an adatom, a finer k-mesh than the energies' moved an energy of adsorption by up to 0.02 eV (2.5%), a wider cell (where the site was the same) by 0.009 eV (1.1%), and more held layers by 0.01 eV (1.2%), where the percentages are of those energies' mean size.", "method": "Plane-wave PAW DFT in our DFT code. rev-vdW-DF2 made the structures and vibrations, from starts that learned potentials proposed, and r²SCAN+rVV10, optB88-vdW and RPBE are single points on those structures. optB88-vdW is close kin to rev-vdW-DF2, so their agreement shows little, and RPBE has no dispersion, so it binds large fragments too weakly. A star marks what is adsorbed. Each fragment is alone in its cell on a clean face, where a film that grows is crowded and rough. Energies are electronic, with no zero-point energy unless they say so. The slab is Ni48Si96, with its lowest 72 atoms held, in a cell of 1.54 nm² by 30 Å, with a dipole correction. Its k-mesh is 2×2 shifted for structures and 2×2 shifted for energies, which are extrapolated from a Gaussian smearing of 0.2 eV. Each energy had a search for lower electronic states. rev-vdW-DF2's also tested for a magnet, and the other methods have spin only where it found one. Wavenumbers are with the slab held still, so by the reduced mass the stretch of a bond to one of its atoms is too low, by up to about half where that atom is much the lighter. Reactants and products are each at their lowest found, and apart, from runs that aren't among those timed here. Atoms count as bonded within 1.22 times the sum of their covalent radii plus 0.1 Å, and hollows of different stacking aren't told apart.", "search": "The learned potential PET-MAD began 32 scans, and refined the lowest, which it also tried at 24 other places. Another learned potential climbed from 32 copies of the lowest tops. DFT tried 3 of the lowest paths, and a lower one may exist. Moves between sites and conformers are taken to be faster than the step. One calculator jumped between all these structures, which is the likely cause of any warning on its trajectory's energy.", "known_errors": ["Against 15 barriers of small molecules on Ru, Rh, Ir and NiAl, derived from measurements (three are those of functionals that match molecular beams, one of them RPBE), the mean absolute error was 0.41 eV (46% of the mean size) in rev-vdW-DF2, 0.50 (55%) in r²SCAN+rVV10, 0.35 (39%) in optB88-vdW and 0.16 (18%) in RPBE. On average rev-vdW-DF2 put the 7 from the gas 0.56 eV (77%) too low, the 5 splittings on the surface 0.29 eV (31%) too low and the 3 recombinations 0.28 eV (22%) too high. In rev-vdW-DF2, 29 differences between them of over 0.2 eV (0.87 on average) were 58% off, and 86% had the right sign. So rev-vdW-DF2 missed our pass mark (0.2 eV and 25%, with differences under 50% off and 85% right in sign). RPBE met it. Trends between faces are barely tested. No measured case had a halogen, a precursor or a large ligand, or was on Mo or a silicide.", "In all 26 whole reactions that were checked against tabulated enthalpies (of metal halides, carbonyls and RuO₄), all four methods put the way from the gaseous precursor to the film too far uphill, by a mean 1.6 to 1.9 eV a molecule (47% to 57% of the mean size). Their spread doesn't show this error, and how it's shared among the steps is unknown.", "A random 162 steps were searched again on PET-MAD alone, about three times as hard and from another seed. In rev-vdW-DF2 its top was over 0.1 eV lower (about 14% of a typical barrier) in 24, and that much higher in 11. Only 10 of the lower ones were converged saddles that lead to the products, and those were at most 0.5 eV lower.", "As a test of the program alone, VASP made r²SCAN+rVV10 single points on the same structures for 1099 steps of smaller fragments without spin. Its barriers differed from our DFT code's by a mean 0.004 eV (0.6% of their mean size), and by at most 0.03."], "outcome": "The top is a saddle that was converged on DFT's forces, with a negative curvature along its mode. DFT relaxations from its two sides gave the structures before and after it. Those could stop at 0.05 eV/Å, so either may be a shelf and no true minimum.", "top_above_the_reactants_eV": {"rev-vdW-DF2": 0.15, "r²SCAN+rVV10": 0.17, "optB88-vdW": 0.17, "RPBE": 0.09, "range": "0.08 eV, 55% of their mean size (0.02 eV without RPBE)"}, "reaction_energy_eV": {"rev-vdW-DF2": -1.31, "r²SCAN+rVV10": -1.52, "optB88-vdW": -1.15, "RPBE": -2.03, "range": "0.88 eV, 59% of their mean size (0.37 eV without RPBE)", "signs": "agree"}, "rates": {"about": "By transition-state theory, at kT/h over the highest in free energy of the top and the two sides, with no tunnelling, diffusion or count of equivalent paths. Where two fragments meet, a constant is per site, and is to be multiplied by both coverages. The adsorbate's atoms vibrate harmonically on a rigid slab, with imaginary modes and those under 50 cm⁻¹ raised to that, which understates the entropy of what is loosely bound.", "°C": [200, 300, 400], "forward": {"rev-vdW-DF2_zero_point_change_to_the_top_eV": -0.01, "rev-vdW-DF2_prefactor_over_the_top_at_300_°C_per_s": "4.9e+12", "log10_rate_constant_per_s": {"rev-vdW-DF2": [11.2, 11.4, 11.6], "r²SCAN+rVV10": [11.0, 11.3, 11.5], "optB88-vdW": [11.0, 11.3, 11.5], "RPBE": [11.8, 12.0, 12.1], "range": [0.8, 0.7, 0.6], "range_without_RPBE": [0.2, 0.1, 0.1]}}, "backward": {"rev-vdW-DF2_zero_point_change_to_the_top_eV": 0.01, "rev-vdW-DF2_prefactor_over_the_top_at_300_°C_per_s": "2.2e+11", "log10_rate_constant_per_s": {"rev-vdW-DF2": [-4.3, -1.6, 0.3], "r²SCAN+rVV10": [-6.7, -3.6, -1.4], "optB88-vdW": [-2.8, -0.3, 1.4], "RPBE": [-11.3, -7.4, -4.6], "range": [8.5, 7.1, 6.0], "range_without_RPBE": [3.9, 3.3, 2.8]}}}, "in_rev-vdW-DF2": {"apart": {"Ni(CH3CH(CH3)NC(CH2)NCH(CH3)CH3)(iPr-amd)*": "Ni to 1 Ni and 2 Si; C to 1 Si; N to 1 Si (×3)", "Ni(iPr-amd)*": "Ni to 3 Ni and 4 Si; N to 1 Si", "CH3CH(CH3)NC(CH2)NCH(CH3)CH3*": "C to 1 Si; C to 1 Ni; N to 1 Si (×2)"}, "along_the_path": {"before": {"eV_against_the_top_on_the_structures_mesh": -0.13, "parting_Ni1–N17_Å": 2.09, "bonded": "Ni to 1 Ni and 2 Si; C to 1 Si; N to 1 Si (×3)"}, "top": {"eV_against_the_top_on_the_structures_mesh": 0.0, "parting_Ni1–N17_Å": 2.42, "bonded": "Ni to 1 Ni and 3 Si; C to 1 Si; N to 1 Si (×3)"}, "after": {"eV_against_the_top_on_the_structures_mesh": -0.87, "parting_Ni1–N17_Å": 3.45, "bonded": "Ni to 3 Ni and 4 Si; C to 1 Si; N to 1 Si (×3)"}}, "at_the_top": {"bonds_to_the_slab_Å": {"Ni1–Si(s)": [2.18, 2.4, 2.67], "Ni1–Ni(s)": [2.47], "C2–Si(s)": [2.1], "N6–Si(s)": [1.88], "N17–Si(s)": [1.85], "N44–Si(s)": [1.83]}, "own_bonds_Å": {"C2–C5": 1.45, "C5–N6": 1.39, "N6–C7": 1.5, "C7–C9": 1.53, "C7–C13": 1.53, "C5–N17": 1.42, "N17–C18": 1.51, "C18–C20": 1.53, "C18–C24": 1.53, "C28–C32": 1.51, "Ni1–N33": 1.93, "C32–N33": 1.32, "N33–C34": 1.49, "C34–C36": 1.53, "C34–C40": 1.53, "C32–N44": 1.38, "N44–C45": 1.49, "C45–C47": 1.53, "C45–C51": 1.53}, "bader_charge_e": -2.15, "bader_charges_e": {"Ni1": 0.14, "C2": -0.4, "C5": 0.74, "N6": -1.3, "C7": 0.31, "C9": 0.02, "C13": 0.01, "N17": -1.32, "C18": 0.32, "C20": 0.0, "C24": 0.02, "C28": 0.02, "C32": 0.99, "N33": -1.08, "C34": 0.33, "C36": 0.02, "C40": 0.01, "N44": -1.39, "C45": 0.32, "C47": 0.01, "C51": 0.02}, "work_function_eV": {"clean": 4.74, "with_it": 3.37}, "d_band_centre_of_the_bonded_atoms_when_clean_eV": -2.66, "largest_move_of_a_slab_atom_Å": 0.23, "wavenumbers_cm-1": "93i 45 58 72 78 86 87 101 112 114 121 126 143 154 158 165 177 186 191 201 211 215 219 222 230 235 236 242 248 255 263 277 286 297 313 337 347 359 388 390 413 419 423 429 462 481 486 500 523 532 579 605 673 689 757 790 802 820 821 863 874 894 897 900 906 907 912 920 924 925 936 961 972 989 1009 1012 1023 1089 1091 1096 1108 1109 1111 1114 1130 1142 1146 1150 1161 1204 1228 1270 1276 1284 1288 1306 1308 1325 1336 1341 1346 1349 1355 1360 1364 1367 1371 1372 1395 1411 1416 1420 1423 1423 1425 1426 1429 1431 1433 1435 1438 1443 1444 1448 1452 1454 1456 1462 1509 2866 2888 2911 2919 2932 2936 2939 2942 2945 2949 2952 2954 2975 2985 2988 2997 2998 3002 3008 3010 3014 3015 3018 3020 3022 3025 3026 3031 3034 3036 3064 3094 3096", "structure_Å": "Ni1 0.00 0.00 1.12; C2 -4.50 -1.11 2.03; H3 -4.99 -2.01 2.44; H4 -4.96 -0.19 2.41; C5 -3.06 -1.16 1.99; N6 -2.41 -2.38 1.91; C7 -2.89 -3.45 2.85; H8 -3.82 -3.90 2.45; C9 -3.14 -2.91 4.26; H10 -3.90 -2.13 4.31; H11 -2.20 -2.51 4.68; H12 -3.47 -3.75 4.90; C13 -1.83 -4.54 2.95; H14 -1.63 -5.03 1.99; H15 -2.15 -5.32 3.66; H16 -0.88 -4.12 3.31; N17 -2.31 0.04 1.84; C18 -2.39 1.10 2.90; H19 -1.66 1.83 2.53; C20 -3.72 1.84 3.08; H21 -4.19 2.08 2.12; H22 -3.52 2.79 3.60; H23 -4.43 1.27 3.70; C24 -1.91 0.57 4.25; H25 -0.92 0.09 4.17; H26 -1.83 1.41 4.96; H27 -2.62 -0.15 4.67; C28 2.28 2.02 4.15; H29 2.52 1.15 4.77; H30 1.72 2.73 4.78; H31 3.22 2.51 3.86; C32 1.50 1.67 2.91; N33 1.11 0.44 2.63; C34 1.61 -0.68 3.48; H35 1.50 -0.37 4.53; C36 3.09 -0.98 3.19; H37 3.20 -1.32 2.15; H38 3.73 -0.10 3.32; H39 3.44 -1.78 3.85; C40 0.78 -1.95 3.31; H41 1.01 -2.63 4.15; H42 1.02 -2.48 2.38; H43 -0.30 -1.74 3.31; N44 1.22 2.70 2.03; C45 0.89 4.06 2.54; H46 0.59 4.61 1.63; C47 2.04 4.87 3.13; H48 2.96 4.73 2.54; H49 1.77 5.94 3.08; H50 2.25 4.64 4.18; C51 -0.34 4.07 3.45; H52 -0.55 5.11 3.77; H53 -0.21 3.46 4.36; H54 -1.23 3.72 2.91; Si(s) 0.24 0.75 -1.44; Ni(s) -0.88 -1.19 -0.86; Si(s) 1.34 -1.22 -0.09; Si(s) -2.07 0.63 0.10; Si(s) -5.20 -1.17 0.06; Si(s) -2.02 -2.94 0.15; Si(s) 1.29 2.57 0.21"}}, "run_times": ["a search for a fragment's poses with the learned potential PET-MAD (198 atoms): 2,675 s on 16 vCPUs (Intel Xeon).", "a search for a step's saddles with the learned potential PET-MAD (198 atoms): 2,941 s on 16 vCPUs (Intel Xeon).", "rev-vdW-DF2 search for a saddle and its ends in our DFT code, with the learned potential PET-MAD choosing the steps (198 atoms): 2,622 s on 16 vCPUs (Intel Xeon).", "rev-vdW-DF2 relaxation of a slab in our DFT code (144 atoms): 56 s on 16 vCPUs (AMD EPYC).", "rev-vdW-DF2 single point on a slab in our DFT code, with a search for lower electronic states, 3 runs (144 to 198 atoms): 43 to 505 s each on 16 vCPUs (AMD EPYC).", "r²SCAN+rVV10 single point on a slab in our DFT code, with a search for lower electronic states, 2 runs (144 to 198 atoms): 229 to 1,039 s each on 16 vCPUs (AMD EPYC, Intel Xeon).", "optB88-vdW single point on a slab in our DFT code, with a search for lower electronic states, 2 runs (144 to 198 atoms): 49 to 75 s each on 16 vCPUs (AMD EPYC).", "RPBE single point on a slab in our DFT code, with a search for lower electronic states, 2 runs (144 to 198 atoms): 35 to 45 s each on 16 vCPUs (AMD EPYC).", "searches for saddles and their ends with a learned potential, and not DFT (198 atoms): 43 s on one shared H100.", "rev-vdW-DF2 force constants of an adsorbate by finite differences in our DFT code, 9 runs (198 atoms): 1,075 to 4,503 s each on 16 vCPUs (AMD EPYC, Intel Xeon)."]}